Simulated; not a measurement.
{"formula": "Ti4Mn3Ga", "space_group": "P4/mmm", "property": "optical response and colour of a metal", "method": {"name": "r²SCAN", "program": "dft", "known_error": "In our tests on 21 metals, its reflectance near 633 nm missed the measured one by 4 percentage points in the median, but by 19 to 28 in copper, TiN and AuAl₂, and in an earlier test by 38 in VN."}, "notes": ["The spectrum is that of independent particles, without local fields or spin–orbit coupling. The free electrons' damping isn't calculated, but taken as 0.1 eV. The transitions between bands are smeared by 0.1 eV, and their lifetimes, which would smooth peaks and dips, are left out.", "A reflectance is a flat surface's at normal incidence, and the colour is that of its mirror reflection in daylight. They and ε are means over polarisations. The film is free-standing and has that mean ε, and the sunlight is AM1.5G. The sphere is far smaller than the wavelength, and a value for a range is a mean over photon energy.", "These are the figures of the magnetic order that is given, and can change much with that order. The plasma energy and colour can be far off if the moments are false.", "The lowest plasmon is taken as the first energy at which ε₁ rises through zero with an ε₂ under 2, or under 5 if that zero is sharp. The strongest peak of energy loss can lie far higher. Over 8 eV ε₁ often grazes zero, so the plasmon can be many eV wide, and another zero could have counted. Its energy hasn't been tested against measurement.", "The remaining notes are on the crystal's structure and ground state.", "r²SCAN can give a metal moments that are too large, or that the real one lacks, and can choose the wrong order."], "caution": "The crystal's structure or ground state is in some doubt; see the notes after the results.", "structure": {"cell": {"a": 3.045, "c": 12.17}, "sites": [["Ti", "2g", 0, 0, 0.1321], ["Ti", "2g", 0, 0, 0.3631], ["Mn", "1c", 0.5, 0.5, 0], ["Mn", "2h", 0.5, 0.5, 0.2518], ["Ga", "1d", 0.5, 0.5, 0.5]], "relaxed_in": "r²SCAN", "starting_structure": "a guess, made by putting other elements into another crystal's structure, and relaxing or resizing it with learned potentials"}, "values": {"unscreened_plasma_energy_of_free_electrons_eV": 3.18, "least_unscreened_plasma_energy_over_polarisations_eV": 2.17, "polarisation_of_plasmon_and_onset": "across c", "lowest_plasmon_eV": 16.18, "interband_onset_eV": null, "reflectance_percent": {"450 nm": 54, "550 nm": 55, "633 nm": 54, "650 nm": 54}, "permittivity_at_633_nm": {"ε1": 10, "ε2": 27}, "interband_ε2": {"0.5 eV": 32, "0.75 eV": 27, "1 eV": 30, "1.25 eV": 31, "1.5 eV": 32, "2 eV": 27, "3 eV": 24, "5 eV": 9.2}, "colour_CIELAB": {"L*": 79, "a*": -1, "b*": 0, "C*": 1}, "sunlight_absorbed_by_an_opaque_piece_percent": 44, "daylight_through_a_10_nm_film_percent": 16, "width_of_hyperbolic_range_eV": 0.0, "absorption_of_a_small_sphere_in_water_um2_per_um3": {"400 to 700 nm": 9.2, "700 to 1350 nm": 3.6}, "mean_interband_ε2_from_800_to_2500_nm": 30}, "ground_state": {"method": "r²SCAN", "program": "dft", "energy_above_hull_meV_per_atom": 7, "magnetic_order": "ferrimagnetic", "kind_of_order_is_decided_in_this_method": false}, "notes_on_the_results": {"notes": ["The free electrons' plasma energy is 3.18 eV (3.6 across c and 2.2 along c). The plasmon is given for light polarised across c, where the crystal conducts best. That polarisation's ε₁ first rises through zero at 0.70 eV, but with an ε₂ of 27 that is too damped to count as a plasmon. The lowest zero that is sharp, or has little loss, is the plasmon at 16.18 eV.", "For light polarised across c, the ε₂ of the transitions between bands is already over 1 at 0.3 eV, the lowest energy that is looked at, so no onset is given. A clear window, in which it stays under 1 just above the plasmon, is looked for only where the plasmon lies under 5 eV.", "At 633 nm, depending on the polarisation, it reflects 56% across c and 51% along c, a contrast of 5 points.", "The absorption of a small sphere of it in water has no strong, clear peak between 0.5 and 5 eV, but rises to 51 μm² per μm³ by 5 eV. The sphere's plasmon needs ε₁ near −3.5 and a small ε₂.", "From 0.32 eV to 0.70 eV, ε₁ is negative for one polarisation and positive for another, and that is the widest of several such stretches. But to count as hyperbolic it has to be larger in size than ε₂ in both, and no such range is 0.05 eV wide. Within that stretch it comes nearest at 0.46 eV, where ε is −38 + 52i across c and 24 + 31i along c.", "The remaining notes are on the crystal's structure and ground state.", "The magnetic order is undecided, since the lowest states are too close to rank with confidence."]}, "run_times": {"this_property": ["r²SCAN single point with independent-particle optics (8 atoms, 768 k-points, 192-point k-mesh for the optics, 126 bands, k·p interpolation between the k-points, spin-polarised): 2.0 min on 4 vCPUs (AMD EPYC)."]}}